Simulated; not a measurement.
{"material": "Zr₂Cu on AlGaN₂(000-1)", "family": "contacts to nitride semiconductors", "design": {"semiconductor": "AlGaN2", "face": "(000-1)", "contact": "Zr2Cu"}, "name": "Zr₂Cu on AlGaN₂(000-1)", "semiconductor": "AlGaN2", "semiconductor_face": "(000-1)", "contact": "Zr2Cu", "contact_structure": "relaxed from COD 1524981", "contact_space_group": "I4/mmm", "spin": "none, so any magnetic order is left out", "terminating_element": null, "segregated_element": null, "method": "Periodic cells of alternating semiconductor and contact, each with two interfaces and its own orientation of the contact, which takes the strain. The learned potential PET-MAD chose each cell's endings and arrangement. Our DFT code then relaxed all but the semiconductor's middle in r²SCAN (PAW, 480 eV). A barrier joins r²SCAN's Fermi level to the bulk's HSE06 band edges through the electrostatic potential in that middle, with spin–orbit coupling in the valence edge. It is the named face's, and the interface energy is the mean of that face's and the opposite one's. The interface energy is against the bulk semiconductor and the strained contact, whose strain energy is the learned potential's, at the chemical potentials given, which are in the middle of any range that is left free, and against the pure element for any added atoms. That with no reservoir has each cell at the potentials that favour it least, of those that the two crystals allow with the difference between the two mixed elements held as given. A relaxation has settled once its forces are under 0.12 eV/Å and the next step promises under 0.03 eV, or once they are under 0.35 eV/Å and two steps have gained under 0.03 eV.", "check_against_measurements": {"summary": "This method failed its comparison with measurements on such contacts. Against published electron barriers of 13 contacts on GaN and AlN, it was 1.16 eV off (root mean square), though studies of n-type and p-type layers differ by more than that among themselves. Within one study, the difference between two contacts was 1.00 eV off, which is worse than the 0.42 eV of predicting none. AlGaN₂, BN, most compounds and interface energies are unchecked. That comparison came before the search was made to favour stoichiometric faces, and a rerun of most of its cases was still worse than predicting none. The calculated gaps of GaN and AlN are 3.15 and 5.61 eV, against a measured 3.43 (Liu et al., MRS Proceedings) and 6.02 (Physical Review B 82, 075208, 2010). So these values are this method's, and aren't known to be a real contact's.", "properties": {}}, "notes": ["across this face the ordered alloy is a stack of pure planes, and each face is tried with only three of its four endings, so which parent compound's layer the contact meets, and a surplus of up to a plane, needn't be a preference", "on this polar face the barrier is rough, as the potential's slope in the semiconductor's middle is followed in a straight line to the face", "every interface is clean and at 0 K; the search lets the outer 3 to 4 Å of each crystal mix, which for a reactive metal can take up most or all of the contact, as that may be only 11 Å thick", "the search is short and can miss the lowest arrangement, and the barriers have no image lowering or band bending", "the k-mesh is shifted to leave out the zone's centre, so states at a band's very edge aren't sampled; a negative barrier means that the Fermi level lies in the band, and its size is rough", "VASP supplied the band edges' small steps from the k-mesh to the true extrema, and the spin–orbit shift", "the two mixed elements' chemical potentials differ as the energies of formation of AlN and GaN do, or as nearly as the contact allows", "in choosing the cells, any more or less N than a stoichiometric face has was priced at whichever end of the semiconductor's range of chemical potentials favours it least", "AlGaN₂ is an ordered crystal, which stands for the alloy with equal parts", "the search could add or remove outer atoms, so the element that meets the contact needn't be the one that usually ends this face"], "caution": "Some of these results are doubtful; see the notes after them.", "electron_barrier_eV": 0.59, "hole_barrier_eV": 3.59, "hse06_band_gap_eV": 4.18, "interface_energy_J_per_m2": -1.07, "interface_energy_with_no_reservoir_J_per_m2": -0.25, "values_are": "means over the cells", "cells_without_a_result": 0, "barrier_standard_error_eV": 0.59, "barrier_standard_error_is": "from these cells' scatter", "chemical_potentials_against_the_elements_eV": {"Al": -2.6, "Ga": -0.65, "N": -0.65, "Zr": -0.1, "Cu": -0.2}, "cells": [{"contact_face": "(101)", "contact_strains_percent": [-2.2, -6.4], "area_angstrom2": 68.5, "formula": "Al32Cu16Ga32N73Zr42", "electron_barrier_eV": 0.01, "hole_barrier_eV": 4.18, "interface_energy_J_per_m2": -1.01, "rough_electron_barrier_at_the_opposite_face_eV": 1.75, "depth_of_the_deepest_atom_whose_bonding_differs_from_the_bulks_angstrom": 5.1, "k_mesh": [4, 4, 1], "largest_force_eV_per_angstrom": 0.082, "relaxation_settled": true, "thickest_mixed_layer_angstrom": 2.1, "contact_atoms": 58, "contact_atoms_over_3.6_angstrom_from_the_semiconductors": 32, "structure_from_the_learned_potential": {"lattice_angstrom": [[6.291, 0.0, 0.0], [0.0, 10.896, 0.0], [2.379, 0.509, 37.959]], "species": ["Zr", "Zr", "Zr", "Zr", "Cu", "Cu", "Cu", "Cu", "Zr", "Zr", "Zr", "Zr", "N", "N", "Zr", "N", "Zr", "N", "Zr", "Zr", "N", "N", "N", "N", "Zr", "Zr", "N", "Ga", "Ga", "N", "N", "N", "Ga", "Ga", "N", "N", "N", "N", "Ga", "Ga", "Ga", "Ga", "Al", "Al", "Al", "Al", "Al", "Al", "Al", "Al", "N", "N", "N", "N", "N", "N", "N", "N", "Ga", "Ga", "Ga", "Ga", "Ga", "Ga", "Ga", "Ga", "N", "N", "N", "N", "N", "N", "N", "N", "Al", "Al", "Al", "Al", "Al", "Al", "Al", "Al", "N", "N", "N", "N", "N", "N", "N", "N", "Ga", "Ga", "Ga", "Ga", "Ga", "Ga", "Ga", "Ga", "N", "N", "N", "N", "N", "N", "N", "N", "Al", "Al", "Al", "Al", "Al", "Al", "Al", "Al", "N", "N", "N", "N", "N", "N", "N", "N", "Ga", "Ga", "Ga", "Ga", "Ga", "Ga", "Ga", "Ga", "N", "N", "N", "N", "N", "N", "N", "N", "Al", "Al", "Al", "Al", "Al", "Al", "Al", "Al", "N", "N", "N", "N", "N", "N", "N", "N", "Zr", "Zr", "Zr", "Zr", "Zr", "Zr", "Zr", "Zr", "N", "Cu", "Cu", "Cu", "Cu", "Zr", "Zr", "Zr", "Zr", "Zr", "Zr", "Zr", "Zr", "Cu", "Cu", "Cu", "Cu", "Zr", "Zr", "Zr", "Zr", "Zr", "Zr", "Zr", "Zr", "Cu", "Cu", "Cu", "Cu", "Zr", "Zr", "Zr", "Zr"], "cartesian_positions_angstrom": [[5.502, 1.479, -15.207], [0.801, 6.887, -15.17], [3.934, 6.996, -15.288], [2.378, 1.514, -15.174], [2.509, 5.212, -13.756], [0.679, -0.59, -14.162], [4.042, 10.286, -14.116], [5.339, 5.314, -13.749], [5.57, 8.317, -12.868], [2.362, 8.234, -12.73], [3.985, 2.994, -12.724], [0.758, 3.131, -12.919], [0.773, 9.696, -12.185], [5.531, 4.366, -11.972], [2.322, 0.29, -12.083], [3.955, 9.574, -11.939], [4.002, 5.474, -10.899], [2.357, 4.174, -11.769], [0.839, 5.777, -11.161], [5.488, 0.229, -11.249], [2.599, 7.132, -10.97], [5.504, 7.197, -11.038], [3.74, 1.618, -11.108], [0.79, 1.67, -11.383], [4.205, 8.389, -10.096], [2.128, 2.676, -10.151], [5.286, 10.272, -9.353], [1.496, 6.265, -8.062], [4.902, 0.74, -7.844], [4.889, 2.642, -7.384], [4.707, 8.2, -7.337], [1.706, 2.765, -7.383], [-0.071, 9.412, -7.765], [6.405, 3.718, -8.088], [1.434, 8.204, -7.369], [3.092, 5.534, -7.175], [3.196, 0.064, -7.188], [-0.069, 5.466, -7.236], [4.653, 6.274, -8.072], [1.641, 0.858, -8.088], [3.061, 9.115, -7.358], [3.362, 3.789, -7.982], [6.274, 5.435, -5.371], [1.497, 8.12, -5.374], [0.005, 0.006, -5.357], [1.614, 2.75, -5.456], [3.132, 5.453, -5.337], [4.727, 8.122, -5.38], [3.149, 10.964, -5.314], [4.774, 2.73, -5.432], [4.712, 6.355, -4.79], [-0.026, 9.072, -4.827], [4.738, 0.922, -4.814], [0.035, 3.621, -4.834], [1.547, 6.354, -4.794], [3.115, 9.07, -4.918], [1.563, 0.928, -4.828], [3.188, 3.616, -4.838], [4.718, 6.356, -2.846], [0.0, 9.08, -2.846], [4.718, 0.908, -2.846], [0.0, 3.632, -2.846], [1.573, 6.356, -2.846], [3.145, 9.08, -2.846], [1.573, 0.908, -2.846], [3.145, 3.632, -2.846], [6.291, 5.448, -2.178], [1.573, 8.172, -2.178], [0.0, 0.0, -2.178], [1.573, 2.724, -2.178], [3.145, 5.448, -2.178], [4.718, 8.172, -2.178], [3.145, 10.896, -2.178], [4.718, 2.724, -2.178], [6.291, 5.448, -0.286], [1.573, 8.172, -0.286], [0.0, 0.0, -0.286], [1.573, 2.724, -0.286], [3.145, 5.448, -0.286], [4.718, 8.172, -0.286], [3.145, 10.896, -0.286], [4.718, 2.724, -0.286], [4.718, 6.356, 0.286], [0.0, 9.08, 0.286], [4.718, 0.908, 0.286], [0.0, 3.632, 0.286], [1.573, 6.356, 0.286], [3.145, 9.08, 0.286], [1.573, 0.908, 0.286], [3.145, 3.632, 0.286], [4.718, 6.356, 2.252], [0.0, 9.08, 2.252], [4.718, 0.908, 2.252], [0.0, 3.632, 2.252], [1.573, 6.356, 2.252], [3.145, 9.08, 2.252], [1.573, 0.908, 2.252], [3.145, 3.632, 2.252], [6.291, 5.448, 2.919], [1.573, 8.172, 2.919], [0.0, 0.0, 2.919], [1.573, 2.724, 2.919], [3.145, 5.448, 2.919], [4.718, 8.172, 2.919], [3.145, 10.896, 2.919], [4.718, 2.724, 2.919], [6.292, 5.448, 4.796], [1.574, 8.17, 4.794], [0.001, 0.003, 4.794], [1.574, 2.726, 4.796], [3.147, 5.448, 4.796], [4.719, 8.171, 4.794], [3.146, 10.898, 4.795], [4.719, 2.726, 4.795], [4.718, 6.354, 5.405], [0.0, 9.08, 5.394], [4.718, 0.911, 5.401], [-0.0, 3.632, 5.408], [1.573, 6.353, 5.407], [3.146, 9.08, 5.394], [1.573, 0.911, 5.402], [3.146, 3.632, 5.409], [-0.001, 9.081, 7.322], [3.145, 9.081, 7.322], [4.717, 0.917, 7.332], [3.146, 3.636, 7.341], [1.571, 0.916, 7.335], [4.719, 6.352, 7.34], [-0.001, 3.636, 7.342], [1.572, 6.349, 7.342], [4.717, 8.174, 8.032], [6.288, 10.896, 8.03], [3.145, 0.001, 8.03], [1.572, 8.172, 8.03], [4.718, 2.729, 8.06], [-0.002, 5.448, 8.061], [3.148, 5.448, 8.06], [1.572, 2.731, 8.056], [4.721, 8.188, 9.873], [1.572, 8.182, 9.868], [6.28, 10.891, 9.871], [3.151, 10.89, 9.87], [4.719, 2.746, 9.91], [3.16, 5.432, 9.913], [-0.009, 5.435, 9.916], [1.573, 2.748, 9.905], [3.146, 9.081, 10.556], [1.57, 0.906, 10.551], [4.715, 0.906, 10.568], [-0.001, 9.083, 10.558], [1.574, 6.354, 10.574], [4.72, 6.374, 10.596], [6.293, 3.634, 10.621], [3.144, 3.633, 10.62], [3.124, 7.276, 12.25], [3.14, 1.739, 12.272], [6.294, 1.742, 12.274], [0.024, 7.285, 12.273], [1.556, 10.013, 12.311], [4.728, 4.481, 12.519], [4.698, 9.992, 12.402], [1.582, 4.604, 12.456], [1.579, 6.491, 13.582], [2.97, 3.23, 14.447], [0.225, 3.234, 14.447], [1.648, 8.379, 14.44], [4.709, 8.255, 14.437], [3.153, 6.084, 15.089], [1.594, 0.862, 15.0], [4.737, 0.968, 14.962], [0.05, 6.111, 15.125], [0.01, 9.446, 16.253], [4.749, 3.91, 16.41], [3.185, 9.463, 16.286], [1.596, 3.85, 16.644], [-0.062, 1.749, 17.153], [4.72, 7.305, 17.058], [3.257, 1.754, 17.161], [1.624, 7.324, 17.094], [0.015, 5.519, 18.572], [4.745, 10.885, 18.555], [3.183, 5.506, 18.546], [1.597, 10.933, 18.49], [0.023, 8.448, 19.387], [4.749, 3.055, 19.514], [3.174, 8.432, 19.408], [1.596, 3.045, 19.62], [-0.02, 1.005, 20.639], [4.729, 6.461, 20.645], [3.217, 1.02, 20.63], [1.617, 6.481, 20.636], [0.034, 4.498, 21.951], [4.732, 9.861, 21.792], [3.171, 4.482, 21.857], [1.604, 9.857, 21.669]]}, "structure_relaxed_in_r2scan": {"lattice_angstrom": [[6.291, 0.0, 0.0], [0.0, 10.896, 0.0], [2.317, 0.694, 37.923]], "species": ["Zr", "Zr", "Zr", "Zr", "Cu", "Cu", "Cu", "Cu", "Zr", "Zr", "Zr", "Zr", "N", "N", "Zr", "N", "Zr", "N", "Zr", "Zr", "N", "N", "N", "N", "Zr", "Zr", "N", "Ga", "Ga", "N", "N", "N", "Ga", "Ga", "N", "N", "N", "N", "Ga", "Ga", "Ga", "Ga", "Al", "Al", "Al", "Al", "Al", "Al", "Al", "Al", "N", "N", "N", "N", "N", "N", "N", "N", "Ga", "Ga", "Ga", "Ga", "Ga", "Ga", "Ga", "Ga", "N", "N", "N", "N", "N", "N", "N", "N", "Al", "Al", "Al", "Al", "Al", "Al", "Al", "Al", "N", "N", "N", "N", "N", "N", "N", "N", "Ga", "Ga", "Ga", "Ga", "Ga", "Ga", "Ga", "Ga", "N", "N", "N", "N", "N", "N", "N", "N", "Al", "Al", "Al", "Al", "Al", "Al", "Al", "Al", "N", "N", "N", "N", "N", "N", "N", "N", "Ga", "Ga", "Ga", "Ga", "Ga", "Ga", "Ga", "Ga", "N", "N", "N", "N", "N", "N", "N", "N", "Al", "Al", "Al", "Al", "Al", "Al", "Al", "Al", "N", "N", "N", "N", "N", "N", "N", "N", "Zr", "Zr", "Zr", "Zr", "Zr", "Zr", "Zr", "Zr", "N", "Cu", "Cu", "Cu", "Cu", "Zr", "Zr", "Zr", "Zr", "Zr", "Zr", "Zr", "Zr", "Cu", "Cu", "Cu", "Cu", "Zr", "Zr", "Zr", "Zr", "Zr", "Zr", "Zr", "Zr", "Cu", "Cu", "Cu", "Cu", "Zr", "Zr", "Zr", "Zr"], "cartesian_positions_angstrom": [[5.557, 1.414, -15.051], [0.817, 6.754, -15.104], [3.94, 6.912, -15.296], [2.457, 1.503, -15.139], [2.63, 5.354, -13.483], [0.744, -0.764, -14.222], [4.019, 10.145, -14.154], [5.266, 5.423, -13.518], [5.566, 8.255, -12.875], [2.362, 8.189, -12.665], [4.014, 2.972, -12.634], [0.796, 3.211, -12.911], [0.77, 9.714, -12.21], [5.517, 4.338, -11.852], [2.33, 0.302, -12.143], [3.926, 9.538, -11.913], [4.011, 5.436, -10.762], [2.348, 4.19, -11.634], [0.868, 5.784, -10.905], [5.503, 0.218, -11.29], [2.624, 7.14, -10.851], [5.533, 7.164, -11.062], [3.71, 1.582, -10.992], [0.757, 1.67, -11.442], [4.257, 8.377, -10.092], [2.074, 2.592, -10.119], [5.205, 10.293, -9.317], [1.476, 6.286, -8.132], [4.726, 0.829, -8.042], [4.877, 2.632, -7.383], [4.713, 8.233, -7.311], [1.706, 2.748, -7.424], [-0.066, 9.492, -7.764], [6.38, 3.754, -8.214], [1.428, 8.256, -7.316], [3.088, 5.55, -7.181], [3.174, 0.073, -7.167], [-0.068, 5.449, -7.203], [4.688, 6.303, -8.038], [1.574, 0.837, -8.036], [3.063, 9.134, -7.459], [3.36, 3.838, -8.066], [6.276, 5.431, -5.381], [1.507, 8.133, -5.385], [-0.0, -0.004, -5.356], [1.611, 2.756, -5.507], [3.132, 5.457, -5.363], [4.715, 8.135, -5.383], [3.151, 10.956, -5.313], [4.771, 2.728, -5.465], [4.712, 6.36, -4.767], [-0.027, 9.073, -4.788], [4.739, 0.923, -4.789], [0.036, 3.616, -4.812], [1.551, 6.357, -4.772], [3.118, 9.081, -4.843], [1.559, 0.932, -4.81], [3.182, 3.619, -4.821], [4.718, 6.356, -2.846], [0.0, 9.08, -2.846], [4.718, 0.908, -2.846], [0.0, 3.632, -2.846], [1.573, 6.356, -2.846], [3.145, 9.08, -2.846], [1.573, 0.908, -2.846], [3.145, 3.632, -2.846], [6.291, 5.448, -2.178], [1.573, 8.172, -2.178], [0.0, 0.0, -2.178], [1.573, 2.724, -2.178], [3.145, 5.448, -2.178], [4.718, 8.172, -2.178], [3.145, 10.896, -2.178], [4.718, 2.724, -2.178], [6.291, 5.448, -0.286], [1.573, 8.172, -0.286], [0.0, 0.0, -0.286], [1.573, 2.724, -0.286], [3.145, 5.448, -0.286], [4.718, 8.172, -0.286], [3.145, 10.896, -0.286], [4.718, 2.724, -0.286], [4.718, 6.356, 0.286], [0.0, 9.08, 0.286], [4.718, 0.908, 0.286], [0.0, 3.632, 0.286], [1.573, 6.356, 0.286], [3.145, 9.08, 0.286], [1.573, 0.908, 0.286], [3.145, 3.632, 0.286], [4.718, 6.356, 2.252], [0.0, 9.08, 2.252], [4.718, 0.908, 2.252], [0.0, 3.632, 2.252], [1.573, 6.356, 2.252], [3.145, 9.08, 2.252], [1.573, 0.908, 2.252], [3.145, 3.632, 2.252], [6.291, 5.448, 2.919], [1.573, 8.172, 2.919], [0.0, 0.0, 2.919], [1.573, 2.724, 2.919], [3.145, 5.448, 2.919], [4.718, 8.172, 2.919], [3.145, 10.896, 2.919], [4.718, 2.724, 2.919], [6.291, 5.448, 4.807], [1.573, 8.17, 4.805], [0.0, 0.002, 4.806], [1.573, 2.726, 4.806], [3.145, 5.449, 4.807], [4.718, 8.171, 4.805], [3.145, 10.898, 4.806], [4.718, 2.726, 4.806], [4.718, 6.355, 5.395], [0.0, 9.08, 5.386], [4.718, 0.912, 5.39], [0.0, 3.634, 5.396], [1.573, 6.354, 5.398], [3.145, 9.08, 5.386], [1.573, 0.912, 5.392], [3.146, 3.634, 5.396], [0.0, 9.077, 7.336], [3.146, 9.077, 7.336], [4.718, 0.914, 7.344], [3.146, 3.637, 7.349], [1.573, 0.914, 7.347], [4.718, 6.351, 7.35], [0.0, 3.637, 7.349], [1.573, 6.349, 7.355], [4.718, 8.17, 8.004], [6.29, 10.894, 7.999], [3.146, -0.002, 7.998], [1.573, 8.17, 8.006], [4.718, 2.73, 8.022], [-0.002, 5.447, 8.033], [3.148, 5.447, 8.033], [1.573, 2.732, 8.024], [4.719, 8.179, 9.881], [1.573, 8.172, 9.882], [6.283, 10.888, 9.874], [3.154, 10.888, 9.873], [4.719, 2.744, 9.904], [3.155, 5.441, 9.92], [-0.009, 5.441, 9.921], [1.573, 2.745, 9.905], [3.148, 9.072, 10.504], [1.573, 0.902, 10.484], [4.718, 0.91, 10.494], [-0.001, 9.073, 10.506], [1.573, 6.352, 10.529], [4.719, 6.368, 10.548], [6.289, 3.64, 10.562], [3.149, 3.64, 10.562], [3.126, 7.279, 12.252], [3.128, 1.79, 12.22], [6.311, 1.791, 12.222], [0.022, 7.284, 12.26], [1.574, 10.02, 12.245], [4.719, 4.496, 12.476], [4.717, 9.999, 12.315], [1.572, 4.582, 12.396], [1.573, 6.536, 13.616], [2.951, 3.288, 14.45], [0.205, 3.296, 14.449], [1.614, 8.445, 14.473], [4.69, 8.323, 14.447], [3.13, 6.084, 15.087], [1.583, 0.833, 14.907], [4.725, 0.965, 14.802], [0.024, 6.097, 15.101], [-0.009, 9.502, 16.32], [4.727, 3.891, 16.492], [3.181, 9.504, 16.359], [1.568, 3.714, 16.754], [-0.183, 1.64, 17.049], [4.716, 7.308, 16.97], [3.347, 1.646, 17.061], [1.589, 7.328, 16.998], [-0.003, 5.587, 18.574], [4.742, 10.948, 18.698], [3.152, 5.578, 18.496], [1.59, 11.039, 18.544], [0.017, 8.502, 19.322], [4.732, 3.15, 19.512], [3.147, 8.478, 19.362], [1.575, 3.131, 19.73], [-0.012, 1.116, 20.758], [4.676, 6.576, 20.624], [3.2, 1.163, 20.766], [1.625, 6.596, 20.623], [0.051, 4.633, 22.064], [4.69, 9.911, 21.76], [3.176, 4.595, 21.866], [1.571, 9.923, 21.594]]}}, {"contact_face": "(101)", "contact_strains_percent": [-2.2, -6.4], "area_angstrom2": 68.5, "formula": "Al31Cu16Ga32N73Zr40", "electron_barrier_eV": 1.18, "hole_barrier_eV": 3.0, "interface_energy_J_per_m2": -1.14, "rough_electron_barrier_at_the_opposite_face_eV": 0.93, "k_mesh": [4, 4, 1], "largest_force_eV_per_angstrom": 0.37, "relaxation_settled": false, "thickest_mixed_layer_angstrom": 3.0, "contact_atoms": 56, "contact_atoms_over_3.6_angstrom_from_the_semiconductors": 32, "structure_from_the_learned_potential": {"lattice_angstrom": [[6.291, 0.0, 0.0], [0.0, 10.896, 0.0], [-2.116, 2.981, 37.09]], "species": ["Zr", "Zr", "Zr", "Zr", "Cu", "Cu", "Cu", "Cu", "Zr", "Zr", "Zr", "Zr", "N", "N", "N", "N", "Zr", "Zr", "Zr", "Zr", "N", "N", "N", "N", "Zr", "Ga", "Ga", "Ga", "N", "N", "N", "N", "Ga", "N", "N", "Ga", "N", "N", "Ga", "Ga", "Ga", "Al", "Al", "Al", "Al", "Al", "Al", "Al", "Al", "N", "N", "N", "N", "N", "N", "N", "N", "Ga", "Ga", "Ga", "Ga", "Ga", "Ga", "Ga", "Ga", "N", "N", "N", "N", "N", "N", "N", "N", "Al", "Al", "Al", "Al", "Al", "Al", "Al", "Al", "N", "N", "N", "N", "N", "N", "N", "N", "Ga", "Ga", "Ga", "Ga", "Ga", "Ga", "Ga", "Ga", "N", "N", "N", "N", "N", "N", "N", "N", "Al", "Al", "Al", "Al", "Al", "Al", "Al", "Al", "N", "N", "N", "N", "N", "N", "N", "N", "Ga", "Ga", "Ga", "Ga", "Ga", "Ga", "Ga", "Ga", "N", "N", "N", "N", "N", "N", "N", "N", "Al", "Al", "Al", "Al", "Al", "Al", "Al", "Zr", "N", "N", "N", "N", "N", "N", "N", "N", "Zr", "Zr", "Zr", "Zr", "Zr", "Zr", "N", "Cu", "Cu", "Cu", "Cu", "Zr", "Zr", "Zr", "Zr", "Zr", "Zr", "Zr", "Zr", "Cu", "Cu", "Cu", "Cu", "Zr", "Zr", "Zr", "Zr", "Zr", "Zr", "Zr", "Zr", "Cu", "Cu", "Cu", "Cu", "Zr", "Zr", "Zr", "Zr"], "cartesian_positions_angstrom": [[3.378, 4.086, -14.478], [0.225, 4.091, -14.402], [4.93, 9.395, -14.291], [1.8, 9.423, -14.273], [0.171, 0.399, -13.225], [3.414, 0.415, -13.154], [1.826, 6.111, -13.248], [4.932, 6.096, -13.223], [1.772, 2.558, -12.224], [4.993, 2.587, -12.126], [3.368, 8.094, -11.717], [0.227, 8.053, -11.684], [0.208, 1.23, -11.406], [3.362, 1.365, -11.256], [4.98, 6.689, -11.206], [1.781, 6.664, -11.258], [4.924, 10.746, -10.733], [1.754, 10.749, -10.762], [0.254, 5.053, -11.048], [3.392, 5.242, -10.909], [1.85, 3.735, -10.466], [3.327, 9.388, -10.048], [0.19, 9.418, -10.023], [5.012, 3.733, -10.2], [3.306, 2.583, -9.47], [3.207, 9.139, -8.104], [0.09, 9.126, -8.096], [6.207, 3.618, -8.115], [3.184, -0.041, -7.197], [3.238, 5.611, -8.778], [0.027, 5.471, -7.473], [1.593, 2.834, -7.418], [1.733, 6.348, -7.806], [1.648, 8.182, -7.374], [4.78, 8.203, -7.403], [4.762, 6.434, -8.012], [0.069, 10.89, -7.242], [4.608, 2.837, -7.34], [1.63, 0.848, -8.024], [4.771, 0.795, -7.977], [3.104, 4.225, -7.263], [6.282, 5.447, -5.431], [1.59, 8.208, -5.418], [0.021, -0.004, -5.369], [1.547, 2.704, -5.412], [3.12, 5.459, -5.232], [4.737, 8.197, -5.434], [3.162, 10.889, -5.352], [4.715, 2.707, -5.392], [4.728, 6.372, -4.851], [0.011, 9.074, -4.839], [4.739, 0.912, -4.818], [-0.008, 3.642, -4.87], [1.533, 6.385, -4.829], [3.164, 9.062, -4.823], [1.581, 0.916, -4.818], [3.129, 3.58, -4.778], [4.718, 6.356, -2.846], [0.0, 9.08, -2.846], [4.718, 0.908, -2.846], [0.0, 3.632, -2.846], [1.573, 6.356, -2.846], [3.145, 9.08, -2.846], [1.573, 0.908, -2.846], [3.145, 3.632, -2.846], [6.291, 5.448, -2.178], [1.573, 8.172, -2.178], [0.0, 0.0, -2.178], [1.573, 2.724, -2.178], [3.145, 5.448, -2.178], [4.718, 8.172, -2.178], [3.145, 10.896, -2.178], [4.718, 2.724, -2.178], [6.291, 5.448, -0.286], [1.573, 8.172, -0.286], [0.0, 0.0, -0.286], [1.573, 2.724, -0.286], [3.145, 5.448, -0.286], [4.718, 8.172, -0.286], [3.145, 10.896, -0.286], [4.718, 2.724, -0.286], [4.718, 6.356, 0.286], [0.0, 9.08, 0.286], [4.718, 0.908, 0.286], [0.0, 3.632, 0.286], [1.573, 6.356, 0.286], [3.145, 9.08, 0.286], [1.573, 0.908, 0.286], [3.145, 3.632, 0.286], [4.718, 6.356, 2.252], [0.0, 9.08, 2.252], [4.718, 0.908, 2.252], [0.0, 3.632, 2.252], [1.573, 6.356, 2.252], [3.145, 9.08, 2.252], [1.573, 0.908, 2.252], [3.145, 3.632, 2.252], [6.291, 5.448, 2.919], [1.573, 8.172, 2.919], [0.0, 0.0, 2.919], [1.573, 2.724, 2.919], [3.145, 5.448, 2.919], [4.718, 8.172, 2.919], [3.145, 10.896, 2.919], [4.718, 2.724, 2.919], [6.296, 5.455, 4.796], [1.575, 8.173, 4.803], [0.003, -0.003, 4.797], [1.572, 2.724, 4.79], [3.144, 5.454, 4.798], [4.719, 8.171, 4.81], [3.144, 10.894, 4.8], [4.72, 2.722, 4.794], [4.721, 6.353, 5.41], [0.002, 9.077, 5.419], [4.72, 0.898, 5.387], [0.001, 3.64, 5.372], [1.574, 6.364, 5.415], [3.144, 9.077, 5.419], [1.57, 0.907, 5.396], [3.143, 3.636, 5.367], [3.136, 3.638, 7.29], [6.293, 3.651, 7.298], [4.723, 0.896, 7.321], [1.565, 0.915, 7.334], [4.725, 6.327, 7.349], [0.017, 9.08, 7.361], [1.575, 6.369, 7.365], [3.127, 9.086, 7.364], [4.716, 2.73, 7.935], [1.566, 2.744, 7.99], [3.141, 0.014, 8.032], [3.141, 5.437, 8.036], [0.0, 10.891, 8.06], [0.014, 5.446, 8.064], [4.718, 8.161, 8.06], [1.572, 8.175, 8.114], [4.715, 2.751, 9.767], [1.547, 2.793, 9.84], [3.126, 0.086, 9.891], [3.131, 5.345, 9.899], [0.021, 0.01, 9.929], [0.058, 5.371, 9.945], [1.579, 8.185, 10.011], [4.702, 8.071, 10.149], [4.718, 0.991, 10.514], [3.164, 3.558, 10.512], [1.563, 1.029, 10.536], [6.24, 3.574, 10.525], [1.617, 6.335, 10.581], [3.05, 9.222, 10.633], [4.715, 6.043, 10.645], [0.091, 9.145, 10.717], [6.233, 1.794, 12.152], [3.131, 2.046, 12.223], [4.818, 4.581, 12.442], [1.941, 6.175, 12.744], [3.058, 9.778, 12.783], [0.099, 9.254, 12.976], [2.159, 8.07, 13.455], [1.413, 3.754, 13.545], [4.77, 0.432, 14.066], [1.26, 0.581, 14.151], [6.049, 5.977, 14.228], [4.336, 7.936, 14.89], [5.909, 2.692, 15.167], [2.876, 2.534, 15.347], [1.338, 7.993, 15.461], [1.243, 5.036, 16.263], [2.869, 10.504, 16.239], [4.29, 5.028, 16.119], [6.003, 10.362, 16.191], [1.102, 1.549, 17.315], [2.985, 7.026, 17.386], [4.558, 1.476, 17.367], [5.748, 7.033, 17.248], [1.262, 9.037, 18.502], [2.806, 3.542, 18.475], [4.405, 9.055, 18.413], [5.936, 3.585, 18.447], [1.248, 6.018, 19.423], [2.828, 0.561, 19.465], [4.402, 5.964, 19.481], [5.982, 0.544, 19.528], [1.251, 2.532, 20.62], [2.9, 8.042, 20.492], [4.391, 2.549, 20.623], [5.901, 8.064, 20.504], [1.26, 10.001, 21.754], [2.815, 4.553, 21.759], [4.395, 10.014, 21.758], [5.983, 4.545, 21.73]]}, "structure_relaxed_in_r2scan": {"lattice_angstrom": [[6.291, 0.0, 0.0], [0.0, 10.896, 0.0], [-2.047, 2.765, 36.742]], "species": ["Zr", "Zr", "Zr", "Zr", "Cu", "Cu", "Cu", "Cu", "Zr", "Zr", "Zr", "Zr", "N", "N", "N", "N", "Zr", "Zr", "Zr", "Zr", "N", "N", "N", "N", "Zr", "Ga", "Ga", "Ga", "N", "N", "N", "N", "Ga", "N", "N", "Ga", "N", "N", "Ga", "Ga", "Ga", "Al", "Al", "Al", "Al", "Al", "Al", "Al", "Al", "N", "N", "N", "N", "N", "N", "N", "N", "Ga", "Ga", "Ga", "Ga", "Ga", "Ga", "Ga", "Ga", "N", "N", "N", "N", "N", "N", "N", "N", "Al", "Al", "Al", "Al", "Al", "Al", "Al", "Al", "N", "N", "N", "N", "N", "N", "N", "N", "Ga", "Ga", "Ga", "Ga", "Ga", "Ga", "Ga", "Ga", "N", "N", "N", "N", "N", "N", "N", "N", "Al", "Al", "Al", "Al", "Al", "Al", "Al", "Al", "N", "N", "N", "N", "N", "N", "N", "N", "Ga", "Ga", "Ga", "Ga", "Ga", "Ga", "Ga", "Ga", "N", "N", "N", "N", "N", "N", "N", "N", "Al", "Al", "Al", "Al", "Al", "Al", "Al", "Zr", "N", "N", "N", "N", "N", "N", "N", "N", "Zr", "Zr", "Zr", "Zr", "Zr", "Zr", "N", "Cu", "Cu", "Cu", "Cu", "Zr", "Zr", "Zr", "Zr", "Zr", "Zr", "Zr", "Zr", "Cu", "Cu", "Cu", "Cu", "Zr", "Zr", "Zr", "Zr", "Zr", "Zr", "Zr", "Zr", "Cu", "Cu", "Cu", "Cu", "Zr", "Zr", "Zr", "Zr"], "cartesian_positions_angstrom": [[3.302, 4.187, -14.221], [0.155, 4.211, -14.136], [4.844, 9.192, -13.771], [1.705, 9.2, -13.771], [0.119, 0.478, -13.279], [3.298, 0.502, -13.222], [1.715, 6.167, -13.012], [4.864, 6.159, -13.001], [1.686, 2.589, -12.102], [4.911, 2.598, -12.081], [3.259, 7.913, -11.133], [0.111, 7.87, -11.162], [0.131, 1.168, -11.427], [3.282, 1.243, -11.271], [4.839, 6.543, -10.138], [1.703, 6.522, -10.155], [4.854, 10.674, -10.797], [1.671, 10.677, -10.799], [0.179, 4.928, -10.684], [3.313, 5.017, -10.713], [1.751, 3.62, -10.145], [3.249, 9.436, -9.852], [0.11, 9.442, -9.87], [4.902, 3.606, -10.013], [3.28, 2.333, -9.504], [3.173, 9.132, -7.966], [0.035, 9.12, -7.982], [6.182, 3.546, -8.111], [3.155, -0.032, -7.15], [3.165, 5.618, -7.312], [0.03, 5.424, -7.468], [1.496, 2.712, -7.289], [1.583, 6.439, -8.147], [1.597, 8.175, -7.331], [4.755, 8.176, -7.336], [4.773, 6.435, -8.135], [0.04, 10.868, -7.169], [4.646, 2.685, -7.27], [1.563, 0.762, -8.031], [4.776, 0.7, -7.991], [3.072, 3.769, -7.288], [6.303, 5.455, -5.491], [1.573, 8.19, -5.43], [0.012, -0.015, -5.336], [1.501, 2.68, -5.372], [3.16, 5.579, -5.362], [4.739, 8.191, -5.436], [3.147, 10.879, -5.333], [4.737, 2.679, -5.374], [4.756, 6.375, -4.825], [0.006, 9.069, -4.793], [4.725, 0.902, -4.766], [-0.021, 3.652, -4.826], [1.557, 6.375, -4.826], [3.154, 9.051, -4.794], [1.575, 0.911, -4.761], [3.124, 3.667, -4.91], [4.718, 6.356, -2.846], [0.0, 9.08, -2.846], [4.718, 0.908, -2.846], [0.0, 3.632, -2.846], [1.573, 6.356, -2.846], [3.145, 9.08, -2.846], [1.573, 0.908, -2.846], [3.145, 3.632, -2.846], [6.291, 5.448, -2.178], [1.573, 8.172, -2.178], [0.0, 0.0, -2.178], [1.573, 2.724, -2.178], [3.145, 5.448, -2.178], [4.718, 8.172, -2.178], [3.145, 10.896, -2.178], [4.718, 2.724, -2.178], [6.291, 5.448, -0.286], [1.573, 8.172, -0.286], [0.0, 0.0, -0.286], [1.573, 2.724, -0.286], [3.145, 5.448, -0.286], [4.718, 8.172, -0.286], [3.145, 10.896, -0.286], [4.718, 2.724, -0.286], [4.718, 6.356, 0.286], [0.0, 9.08, 0.286], [4.718, 0.908, 0.286], [0.0, 3.632, 0.286], [1.573, 6.356, 0.286], [3.145, 9.08, 0.286], [1.573, 0.908, 0.286], [3.145, 3.632, 0.286], [4.718, 6.356, 2.252], [0.0, 9.08, 2.252], [4.718, 0.908, 2.252], [0.0, 3.632, 2.252], [1.573, 6.356, 2.252], [3.145, 9.08, 2.252], [1.573, 0.908, 2.252], [3.145, 3.632, 2.252], [6.291, 5.448, 2.919], [1.573, 8.172, 2.919], [0.0, 0.0, 2.919], [1.573, 2.724, 2.919], [3.145, 5.448, 2.919], [4.718, 8.172, 2.919], [3.145, 10.896, 2.919], [4.718, 2.724, 2.919], [6.292, 5.456, 4.812], [1.575, 8.175, 4.819], [0.0, -0.006, 4.813], [1.572, 2.725, 4.805], [3.145, 5.458, 4.813], [4.716, 8.172, 4.824], [3.142, 10.894, 4.815], [4.718, 2.724, 4.807], [4.721, 6.358, 5.4], [0.001, 9.075, 5.403], [4.72, 0.902, 5.373], [0.0, 3.64, 5.357], [1.572, 6.365, 5.395], [3.145, 9.082, 5.406], [1.568, 0.908, 5.382], [3.144, 3.641, 5.355], [3.141, 3.639, 7.302], [6.294, 3.649, 7.306], [4.717, 0.895, 7.332], [1.563, 0.914, 7.346], [4.723, 6.35, 7.379], [0.002, 9.07, 7.378], [1.574, 6.369, 7.368], [3.146, 9.081, 7.385], [4.721, 2.728, 7.923], [1.57, 2.747, 7.958], [3.137, 0.012, 8.006], [3.14, 5.439, 8.004], [-0.004, 10.889, 8.015], [0.013, 5.444, 8.02], [4.719, 8.165, 8.065], [1.575, 8.178, 8.072], [4.721, 2.736, 9.79], [1.562, 2.783, 9.847], [3.104, 0.078, 9.898], [3.12, 5.347, 9.897], [0.012, 0.024, 9.91], [0.044, 5.36, 9.931], [1.588, 8.194, 9.991], [4.709, 8.057, 10.325], [4.712, 0.966, 10.474], [3.172, 3.558, 10.474], [1.539, 1.022, 10.454], [6.258, 3.567, 10.491], [1.593, 6.342, 10.523], [3.045, 9.227, 10.594], [4.717, 6.031, 10.572], [0.115, 9.167, 10.656], [6.264, 1.815, 12.18], [3.182, 1.934, 12.24], [4.662, 4.521, 12.4], [1.825, 6.193, 12.707], [3.142, 9.839, 12.783], [0.175, 9.295, 12.904], [2.106, 8.096, 13.336], [1.464, 3.793, 13.548], [4.837, 0.477, 14.072], [1.211, 0.567, 14.267], [6.021, 5.803, 14.249], [4.332, 7.798, 14.507], [5.897, 2.82, 15.085], [2.876, 2.528, 15.292], [1.332, 7.996, 15.394], [1.244, 5.016, 16.306], [2.844, 10.427, 16.263], [4.281, 5.003, 16.234], [5.939, 10.273, 16.174], [1.041, 1.501, 17.113], [3.072, 7.239, 17.134], [4.564, 1.475, 17.197], [5.647, 7.236, 16.967], [1.244, 9.005, 18.504], [2.77, 3.404, 18.529], [4.394, 9.054, 18.474], [5.939, 3.44, 18.527], [1.235, 5.98, 19.18], [2.816, 0.58, 19.452], [4.381, 5.914, 19.23], [5.97, 0.555, 19.469], [1.249, 2.277, 20.991], [2.877, 7.797, 20.464], [4.378, 2.282, 21.041], [5.905, 7.818, 20.474], [1.245, 9.852, 21.626], [2.819, 4.512, 21.487], [4.372, 9.873, 21.643], [5.975, 4.506, 21.487]]}}], "notes_on_the_results": {"notes": ["in cells 1 and 2 one or more of the contact's atoms have at least four N neighbours, as in their nitride, which the mixed layer's thickness can miss; the barrier is that of this reacted interface", "in cells 1 and 2 the two interfaces together hold much more N than the semiconductor's formula gives, as the search could add and remove atoms; a real contact with less N to draw on could have another barrier", "the relaxation of cell 2 stopped before it had settled, so those values aren't a fully relaxed interface's", "at electron barriers under 0.21 eV the Fermi level is inside r²SCAN's own conduction band, whose electrons may hold the barrier up", "in all of its cells the two crystals have mixed, so the interface isn't abrupt: the barrier there is that of the mixed layer found, and not of the contact's own crystal and face, and the interface energy includes the heat of that reaction, as far as this thin cell and short search let it go", "the search could add or remove atoms at the chemical potentials given, as if from a reservoir, and the interface energy includes what that gained; had the two crystals been their only source, with pure elements left over or the alloy's proportions shifted, the same cells would give −0.25 J/m², or less if those elements reacted in turn"]}, "run_times": ["structure search with the learned potential PET-MAD, 2 runs (192 to 195 atoms): 665 to 955 s each on 16 vCPUs (AMD EPYC, Intel Xeon).", "r²SCAN relaxation in our DFT code, 2 runs (192 to 195 atoms): 475 to 809 s each on 16 vCPUs (AMD EPYC).", "r²SCAN single point in our DFT code (195 atoms): 4,268 s on 16 vCPUs (Intel Xeon).", "r²SCAN single point in our DFT code (192 atoms): 294 s on 16 vCPUs (AMD EPYC)."]}